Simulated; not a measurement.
{"formula": "Bi2AlTe2BrCl4", "space_group": "C2/c", "property": "electric field gradients and quadrupole couplings", "method": {"name": "r²SCAN+rVV10", "program": "dft", "known_error": "In our tests on 74 crystals, 83 quadrupole couplings of various elements lay typically 10% from the measured ones, and within 25% four times in five, though small ones can be far off."}, "notes": ["The gradients are for atoms at rest. Vzz is the tensor's principal value of largest size. A coupling is the size of eQVzz/h, for the isotope's tabulated quadrupole moment Q (Stone, IAEA, INDC(NDS)-0833, 2021, and for Bi arXiv:2503.19488). A site's number counts its element's sites in the structure's order. The gradients are calculated with harder PAW data than usual, which can change the gradients at elements other than Bi by about a tenth.", "Spin–orbit coupling is left out, which can move the gradients at and beside Bi and Te. In our tests it moved some heavy elements' by next to nothing, and Bi's in Bi₂Se₃ by over half.", "The remaining notes are on the crystal's structure and ground state.", "The ground state's band edges weren't searched for again with spin–orbit coupling, so its gap with that may be too wide. The ground state's two gaps alone don't show whether spin–orbit coupling has inverted the bands.", "Without spin–orbit coupling, the gap in r²SCAN+rVV10 of a compound of Pb, Bi or Po can be far wider than the real one, as it is in PbTe and Bi₂Te₃.", "With spin–orbit coupling a gap in r²SCAN+rVV10 is usually too narrow, unless the bands are inverted, so it needn't be nearer the real one than the gap without."], "caution": "Some of these results are doubtful; see the notes after them.", "values": {"sites": {"Bi1": {"Vzz_1e21_V_per_m2": 22.0, "asymmetry": 0.72, "Vzz_axis": "towards a neighbouring Cl", "isotope": "209Bi", "quadrupole_coupling_size_MHz": 225, "highest_NQR_line_MHz": 35.8}, "Bi2": {"Vzz_1e21_V_per_m2": -19.0, "asymmetry": 0.89, "Vzz_axis": "at 47° to its shortest bond (to Te)", "isotope": "209Bi", "quadrupole_coupling_size_MHz": 193, "highest_NQR_line_MHz": 30.1}, "Al": {"Vzz_1e21_V_per_m2": 0.76, "asymmetry": 0.73, "isotope": "27Al", "quadrupole_coupling_size_MHz": 2.7, "highest_NQR_line_MHz": 0.745}, "Te1": {"Vzz_1e21_V_per_m2": -13.4, "asymmetry": 0.19}, "Te2": {"Vzz_1e21_V_per_m2": -11.2, "asymmetry": 0.51}, "Br1": {"Vzz_1e21_V_per_m2": -22.2, "asymmetry": 0.35, "isotope": "79Br", "quadrupole_coupling_size_MHz": 166, "highest_NQR_line_MHz": 84.7}, "Br2": {"Vzz_1e21_V_per_m2": -21.5, "asymmetry": 0.32, "isotope": "79Br", "quadrupole_coupling_size_MHz": 160, "highest_NQR_line_MHz": 81.5}, "Cl1": {"Vzz_1e21_V_per_m2": 12.0, "asymmetry": 0.05, "isotope": "35Cl", "quadrupole_coupling_size_MHz": 23.8, "highest_NQR_line_MHz": 11.9}, "Cl2": {"Vzz_1e21_V_per_m2": 10.4, "asymmetry": 0.25, "isotope": "35Cl", "quadrupole_coupling_size_MHz": 20.5, "highest_NQR_line_MHz": 10.4}, "Cl3": {"Vzz_1e21_V_per_m2": 10.5, "asymmetry": 0.53, "isotope": "35Cl", "quadrupole_coupling_size_MHz": 20.8, "highest_NQR_line_MHz": 10.9}, "Cl4": {"Vzz_1e21_V_per_m2": 10.5, "asymmetry": 0.53, "isotope": "35Cl", "quadrupole_coupling_size_MHz": 20.7, "highest_NQR_line_MHz": 10.9}}}, "structure": {"cell": {"a": 21.138, "b": 8.539, "c": 13.392, "beta": 99.06}, "sites": [["Bi", "8f", 0.0614, 0.1273, 0.1128], ["Bi", "8f", 0.067, 0.378, 0.6124], ["Al", "8f", 0.2339, 0.3757, 0.1754], ["Te", "8f", 0.0736, 0.3729, 0.9585], ["Te", "8f", 0.0798, 0.1234, 0.4641], ["Br", "4e", 0, 0.3749, 0.25], ["Br", "4e", 0, 0.8754, 0.25], ["Cl", "8f", 0.1658, 0.13, 0.766], ["Cl", "8f", 0.1691, 0.3846, 0.2831], ["Cl", "8f", 0.2097, 0.1614, 0.0923], ["Cl", "8f", 0.2159, 0.4177, 0.5829]], "relaxed_in": "r²SCAN+rVV10", "starting_structure": "a measured one from the Crystallography Open Database"}, "ground_state": {"method": "r²SCAN+rVV10", "program": "dft", "energy_above_hull_meV_per_atom": 2, "magnetic_order": "none"}, "notes_on_the_results": {"notes": ["By Löwdin's projections, Bi1's p orbital along the axis of Vzz holds 0.74 electrons, and the two across it 0.84 each on average; Bi2's p orbital along the axis of Vzz holds 0.87 electrons, and the two across it 0.78 each on average. These counts move charge from anions to cations, so they compare only between sites with like neighbours, and to about 0.03 electron. In our tests an imbalance of under 0.2 electron followed the gradient poorly.", "Where the asymmetry is near 1, Vzz's sign and axis say little."]}, "run_times": {"this_property": ["r²SCAN+rVV10 single point with electric field gradients (40 atoms, 36 k-points, 800 eV cutoff): 1.8 min on 16 vCPUs (AMD EPYC).", "r²SCAN+rVV10 single point (40 atoms, 36 k-points): 51 s on 16 vCPUs (AMD EPYC).", "Together these used 42 vCPU-minutes."]}}